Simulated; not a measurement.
{"formula": "Sr2CuRuO6", "space_group": "I4/m", "property": "Mössbauer parameters", "of": {"nucleus": "99Ru"}, "method": {"name": "r²SCAN", "program": "dft", "known_error": "In our tests its isomer shifts missed 11 measured ones by 0.06 mm/s on average, of a range of 1.9."}, "notes": ["The parameters are for atoms at rest. Velocities are for the γ ray of 89.4 keV. They are calculated without the U, on the structure and in the magnetic order that r²SCAN+U gave. The coupling is eQVzz, for the excited level's tabulated quadrupole moment Q of +231 mb (Stone, IAEA, INDC(NDS)-0833, 2021).", "The hyperfine field rests on the calculated magnetic order, leaves out its orbital and dipolar parts, which can be as large, and isn't given as a value. In our tests on two oxides, with parallel spins, it was 0.9 and 2.9 times the measured one.", "The isomer shift is against Ru metal, from the density at the nucleus by a straight line that is fitted to the measured shifts of 11 sites. Four of those are complex ions, which we calculated in salts of our own choice. We haven't compared this nucleus's calculated couplings with measured ones.", "The gradients are those of the magnetic state, whose order, uneven filling of the orbitals or slight distortion can give a site a gradient or an asymmetry that the structure's symmetry forbids.", "The gradient at Ru depends on how its open d shell is filled, which spin–orbit coupling, left out here, can change. In our tests on four salts of Fe with nearly degenerate d orbitals, the splittings were mostly 1.6 to 3 times too large.", "The remaining notes are on the crystal's structure and ground state.", "r²SCAN+U can choose the wrong magnetic order, or give one to a crystal that really has none.", "With a U, an order of the d orbitals can distort a crystal far more than it really does."], "caution": "The crystal's structure or ground state is in some doubt; see the notes after the results.", "values": {"sites": {"Ru": {"isomer_shift_mm_per_s": 0.25, "quadrupole_coupling_mm_per_s": -0.38, "Vzz_1e21_V_per_m2": -4.89, "asymmetry": 0, "Vzz_axis": "along c (towards a neighbouring O)", "contact_hyperfine_field_T": null}}}, "structure": {"cell": {"a": 5.344, "c": 8.506}, "sites": [["Sr", "4d", 0, 0.5, 0.25], ["Cu", "2a", 0, 0, 0], ["Ru", "2b", 0, 0, 0.5], ["O", "4e", 0, 0, 0.2728], ["O", "8h", 0.1992, 0.3076, 0]], "relaxed_in": "r²SCAN+U (U = 3 eV on Cu)", "starting_structure": "a calculated one from the Open Quantum Materials Database"}, "ground_state": {"method": "r²SCAN+U", "program": "dft", "energy_above_hull_meV_per_atom": 15, "magnetic_order": "ferrimagnetic"}, "notes_on_the_results": {"notes": ["At Ru the calculation gives a contact hyperfine field of −43.6 T, counted as positive along the crystal's net spin moment.", "By Löwdin's projections, Ru's d orbitals hold 5.94 electrons, and dxy + dx²−y² − (dxz + dyz)/2 − dz² is −0.11, with z along the axis of Vzz. These counts move charge from anions to cations, so they compare only between sites with like neighbours, and to about 0.03 electron. A positive imbalance makes Vzz more positive, but uneven p orbitals, which aren't counted, often outweigh it.", "The remaining notes are on the crystal's structure and ground state.", "The crystal's relaxation began in space group R-3 with 10 atoms in the primitive cell, and didn't keep that symmetry, though it ended within 0.03 Å of some that it had lacked.", "The Cu and Ru ions lie on a symmetry axis and, by a rough count from the net moment, may have their d level partly filled, and no run started from a Jahn–Teller distortion that alternates from ion to ion. So r²SCAN+U could have missed a gap that needs such a distortion, or an order of the orbitals or charges.", "The electrons with a U may settle in several states, and this is the lowest that a search found in this cell.", "The crystal comes out as a metal with its U, which suits insulators: a U favours moments, and an order of charges or orbitals that would open a gap can be missed.", "The ground state leaves out spin–orbit coupling, which is strong on Ru, and can change or remove the moments, and with them the order and any gap."]}, "run_times": {"this_property": ["r²SCAN single point (10 atoms, 75 k-points, spin-polarised): 19 s on 4 vCPUs (AMD EPYC).", "r²SCAN single point, 2 runs (10 atoms, 9×9×9 k-mesh, spin-polarised): 23 to 27 s each on 16 vCPUs (AMD EPYC).", "r²SCAN single point with electric field gradients, 2 runs (10 atoms, spin-polarised): 37 s (12×12×12 k-mesh) and 73 s (15×15×15 k-mesh) on 16 vCPUs (AMD EPYC).", "Together these used 44 vCPU-minutes."]}}